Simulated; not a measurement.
{"property": "formation energy and charge levels of a defect in a 2D semiconductor or insulator", "host": "monolayer HfSe₂ (1T)", "formula": "HfSe2", "defect": "Se on a site of Hf", "symbol": "Se_Hf", "series": ["Atoms on a site of Hf, in monolayer HfSe₂, with what is put in changing", "Monolayers with Se on the site of a cation, with the host changing"], "method": "Plane-wave PAW DFT in our DFT code, on a free-standing monolayer that repeats only in its plane, with no symmetry and no vibrations. r²SCAN+rVV10 made 65 rough relaxations in a cell of 36 sites at one k-point, from different sites, remade bonds, random moves and net spins, and from the lowest neutral shapes among 120 relaxations in the learned potential PET-MAD and in another. r²SCAN+rVV10 relaxed the lowest few at each charge in the main cell of 108 sites at Γ, and HSE06, which has no dispersion here, relaxed the lowest few of those, and each charge's shape at the next. r²SCAN+rVV10 also tried HSE06's lowest. rev-vdW-DF2 relaxed only r²SCAN+rVV10's lowest, or failing that HSE06's. Each of these three functionals has its own lattice, which is held. Forces were brought under 0.025 eV/Å. The charges from −2 to +2 were tried. The screened hybrid is a single point on HSE06's structure. It is r²SCAN with a share of exact exchange that follows the sheet's calculated screening, from 8% at short range to 100% at long range. Spin–orbit coupling is only in the values that name it, which are single points with any moment along the normal. Each listed charge's lowest state in the main cell was tested by our DFT code's search for lower electronic states. A charged cell is corrected to a lone defect by our own form of the dielectric-slab correction (after Komsa and others, Phys. Rev. X 4, 031044), with r²SCAN+rVV10's static polarisabilities and the far atoms' potentials.", "lab_check_and_known_error": "This kind missed its lab check for levels, sites and ionisation energies, and passed it for the type of doping. The levels were measured by tunnelling in Mo and W dichalcogenides on substrates, while these sheets are free, and are themselves uncertain by 0.1 to 0.35 eV. With spin–orbit shifts added, HSE06's one-electron levels missed 21 measured depths by 0.30 eV on average (14% of the gap, against a mark of 10%), mostly by being shallower, and ordered 87% of clearly different pairs rightly. Its charge transition levels missed 12 by 0.29 eV (15%), the screened hybrid's by 0.27 (14%), and both ordered only 55% rightly. HSE06 had the measured type of doping in 24 of 26 cases, and the site, shape or spin in 10 of 14, some of them measured on thicker crystals, and two hosts' ionisation energies missed by 3% on average. Before doubtful measurements were set aside those were 25 of 29, 10 of 15 and, for three hosts, 6%. No formation energy was checked against a measurement. In r²SCAN+rVV10, and mostly in Mo and W dichalcogenides, a cell about twice as large moved formation energies and levels by 0.02 eV on average (under 1% of the mean energy or gap), though a shallow carrier's can move by 0.2. In that functional VASP repeated 49 formation energies to 0.02 eV on average (0.7% of their mean size), and 99 levels to under 0.01 eV (0.3% of the gap). In 59 cases from across this kind, a search with three times the starts found an HSE06 state that was over 0.1 eV lower (4% of a typical gap) at 10 of 195 charges, by up to 0.85 eV, though at none in a Mo or W dichalcogenide.", "definitions": "A defect counts as named while its guests stay near their sites and no other atom leaves its own by most of a bond. Other defects of the same atoms, such as swaps, weren't searched in full. Charge transition levels are thermodynamic, between the lowest shapes and spins found at each charge, and include the weakly screened energy of charging a sheet in vacuum. Of the band gaps, only the screened hybrid's and G₀W₀'s have that energy too, so a level just beyond another method's edge (a negative depth) can be inside a free sheet's gap. The screened hybrid's depths can be a few tenths of an eV too large, as its gap is mostly wider than G₀W₀'s and lacks spin–orbit coupling. A substrate or a dielectric would narrow the gap, and make donors and acceptors shallower. A carrier spreads over the cell if its mean weight on the outer half of the atoms is over 60% of that on all. A charge that is only such a carrier isn't counted, and a method that doesn't hold a charge has no value for its levels. A defect that is positive at mid-gap acts as a donor, and one that is negative as an acceptor, while a neutral one may still be a deep trap. There two charges are given where a level lies within 0.1 eV, and a neutral defect's spread carrier counts as given up. The screening length is 2π times the in-plane polarisability. One-electron levels are Kohn–Sham eigenvalues above that method's valence band, aligned by the far atoms with no charge correction. They're among the ten bands on either side of the last filled one, less those that spread over the cell. Without spin or spin–orbit coupling each holds two electrons. HSE06's solid reservoirs have r²SCAN+rVV10's cells, which are scaled to its own minimum unless they hold layers, chains or molecules. In a limit that is rich in one of the host's elements, the monolayer sets the other's, and no further compound is considered. A method in which the monolayer is unstable against its elements has no such limits. Heights count from the bent sheet, and nearest atoms are in Å from the defect's middle, with z along the normal. Moments are Hirshfeld's. A small v is a vacancy.", "notes": ["Se_Hf(0) has its Se 0.02 Å from the site in r²SCAN+rVV10, from which rev-vdW-DF2 starts, against HSE06's 0.16.", "In r²SCAN+rVV10 the level to the charge +2 lies well inside the valence band, and isn't listed.", "In r²SCAN+rVV10 the level to the charge +1 lies well inside the valence band, and isn't listed."], "host_values": {"lattice_constants_Å": {"HSE06": [3.771], "r²SCAN+rVV10": [3.755], "rev-vdW-DF2": [3.75]}, "bonds_in_HSE06_Å": {"Hf–Se": [2.68]}, "band_gap_eV": {"HSE06": 1.36, "screened hybrid": 2.06, "r²SCAN+rVV10": 0.95, "rev-vdW-DF2": 0.57, "r²SCAN+rVV10 with spin–orbit coupling": 0.78, "G₀W₀ from r²SCAN, on HSE06's structure": 2.03}, "valence_band_from_the_vacuum_eV": {"HSE06": -6.14, "screened hybrid": -6.49, "r²SCAN+rVV10": -5.9, "rev-vdW-DF2": -5.69, "r²SCAN+rVV10 with spin–orbit coupling": -5.71}, "static_screening_length_in_r²SCAN+rVV10_Å": 133.8, "formation_energy_eV_per_formula_unit": {"HSE06": -4.65, "r²SCAN+rVV10": -4.4, "rev-vdW-DF2": -3.82}}, "formation_energy_when_neutral_eV": {"caution": "Some of these results are doubtful; see the notes after them.", "from solid Se (P3_121) and hcp Hf": {"HSE06": 5.59, "r²SCAN+rVV10": 5.4, "rev-vdW-DF2": 4.64}, "Hf-rich": {"HSE06": 7.91, "r²SCAN+rVV10": 7.6, "rev-vdW-DF2": 6.56}, "Se-rich": {"HSE06": 0.94, "r²SCAN+rVV10": 1.0, "rev-vdW-DF2": 0.82}, "notes_on_the_results": {"caution": ["The defect overlaps its images, so this value depends on the cell's size. In r²SCAN+rVV10 it moves by +0.17 eV from Γ to the zone's boundary."]}}, "charge_with_the_Fermi_level_at_mid_gap": {"HSE06": "0", "screened hybrid": "0", "r²SCAN+rVV10": "0", "rev-vdW-DF2": "0"}, "charges_stable_within_the_gap": {"HSE06": [0], "screened hybrid": [0, -2]}, "charge_transition_levels": [{"transition": "(0/-1)", "caution": "Some of these results are doubtful; see the notes after them.", "from_the_vacuum_eV": {"HSE06": -4.63, "screened hybrid": -4.71, "r²SCAN+rVV10": -4.6, "r²SCAN+rVV10 with spin–orbit coupling": -4.6}, "above_the_valence_band_eV": {"HSE06": 1.5, "screened hybrid": 1.78, "r²SCAN+rVV10": 1.3, "r²SCAN+rVV10 with spin–orbit coupling": 1.12}, "below_the_conduction_band_eV": {"HSE06": -0.14, "screened hybrid": 0.28, "r²SCAN+rVV10": -0.35, "r²SCAN+rVV10 with spin–orbit coupling": -0.33}, "notes_on_the_results": {"caution": ["At the charge -1 the carrier is lower when spread over the cell in r²SCAN+rVV10, where a higher state that holds it is counted. In HSE06 the charge -1 is never the lowest (negative U)."]}}, {"transition": "(-1/-2)", "caution": "Some of these results are doubtful; see the notes after them.", "from_the_vacuum_eV": {"HSE06": -4.79, "screened hybrid": -4.82, "r²SCAN+rVV10": -4.78, "r²SCAN+rVV10 with spin–orbit coupling": -4.77}, "above_the_valence_band_eV": {"HSE06": 1.34, "screened hybrid": 1.67, "r²SCAN+rVV10": 1.12, "r²SCAN+rVV10 with spin–orbit coupling": 0.95}, "below_the_conduction_band_eV": {"HSE06": 0.02, "screened hybrid": 0.39, "r²SCAN+rVV10": -0.17, "r²SCAN+rVV10 with spin–orbit coupling": -0.16}, "notes_on_the_results": {"caution": ["At the charge -1 the carrier is lower when spread over the cell in r²SCAN+rVV10, where a higher state that holds it is counted. In HSE06 the charge -1 is never the lowest (negative U)."]}}, {"transition": "(0/-2)", "from_the_vacuum_eV": {"HSE06": -4.71, "screened hybrid": -4.77, "r²SCAN+rVV10": -4.69, "rev-vdW-DF2": -4.75, "r²SCAN+rVV10 with spin–orbit coupling": -4.68}, "above_the_valence_band_eV": {"HSE06": 1.42, "screened hybrid": 1.72, "r²SCAN+rVV10": 1.21, "rev-vdW-DF2": 0.95, "r²SCAN+rVV10 with spin–orbit coupling": 1.03}, "below_the_conduction_band_eV": {"HSE06": -0.06, "screened hybrid": 0.33, "r²SCAN+rVV10": -0.26, "rev-vdW-DF2": -0.38, "r²SCAN+rVV10 with spin–orbit coupling": -0.25}}], "agreement_of_the_methods": "HSE06, r²SCAN+rVV10 and rev-vdW-DF2 agree on the sign of the formation energy from the elements, and span 0.95 eV, or 17% of the largest. HSE06, screened hybrid, r²SCAN+rVV10 and rev-vdW-DF2 agree on its charge at mid-gap. From the vacuum, the 3 functionals' (0/-1) levels span 0.11 eV, or 8% of HSE06's gap. From the vacuum, the 3 functionals' (-1/-2) levels span 0.04 eV, or 3% of HSE06's gap. From the vacuum, the 4 functionals' (0/-2) levels span 0.08 eV, or 6% of HSE06's gap.", "states": [{"charge": 0, "method": "HSE06", "net_spin_μB": 0, "structure": "One Se lies 0.16 Å along the normal from a site of Hf, with 6 Se at 2.52 (×3) and 2.75 (×3) Å.", "Bader_charges_e": ["Se +0.47"], "one_electron_levels_in_the_gap_eV": {"HSE06": [], "r²SCAN+rVV10 with spin–orbit coupling": []}, "nearest_atoms": ["Se 0.00 0.00 -0.06", "Se 0.00 -2.13 -1.41", "Se 1.84 1.06 -1.41", "Se -1.84 1.06 -1.41", "Se -1.89 -1.08 1.62", "Se 1.89 -1.09 1.62", "Se 0.00 2.19 1.62", "Hf -1.87 3.30 0.15", "Hf 1.87 3.30 0.15", "Hf -3.79 -0.03 0.15", "Hf 3.79 -0.03 0.15", "Hf 1.93 -3.26 0.15", "Hf -1.93 -3.26 0.15"]}, {"charge": -1, "method": "HSE06", "net_spin_μB": 1, "structure": "One Se lies 0.41 Å along the normal and 0.16 Å sideways from a site of Hf, with 2 Se at 2.43 Å. From it, that site's other neighbours are 4 Se at 2.92 (×3) and 3.20 Å. The sheet bends by 0.2 Å across the cell.", "largest_moments_μB": ["Se 0.41", "Se 0.25", "Se 0.15"], "Bader_charges_e": ["Se +0.29"], "one_electron_levels_in_the_gap_eV": {"HSE06": ["0.48: up, filled, 88% on Se, 12% on Hf"], "r²SCAN+rVV10 with spin–orbit coupling": ["0.40: filled"]}, "charge_correction_eV": 0.44, "nearest_atoms": ["Se 0.00 0.00 -0.31", "Se -1.88 1.06 -1.43", "Se 1.88 1.06 -1.43", "Se 1.87 -1.30 1.52", "Se -1.87 -1.31 1.52", "Se 0.00 -2.58 -1.68", "Se 0.00 2.27 1.94", "Hf -1.82 3.17 0.36", "Hf 1.82 3.17 0.36", "Hf 3.73 -0.22 0.14", "Hf -3.73 -0.22 0.14", "Hf 1.86 -3.41 -0.03", "Hf -1.86 -3.41 -0.03"], "next_states_found": [{"higher_by_eV": {"HSE06": 0.14}, "net_spin_μB": 1, "structure": "One Se lies 1.00 Å along the normal from a site of Hf, with 3 Se at 2.47 (×2) and 2.51 Å. From it, that site's other neighbours are 3 Se at 3.37 (×2) and 3.40 Å."}]}, {"charge": -2, "method": "HSE06", "net_spin_μB": 0, "structure": "One Se lies 0.46 Å along the normal and 0.67 Å sideways from a site of Hf, with 2 Se at 2.37 and 2.45 Å and 2 Hf at 2.92 and 3.48 Å. From it, that site's other neighbours are 4 Se at 3.04, 3.28, 3.31 and 3.38 Å. The sheet bends by 0.3 Å across the cell.", "Bader_charges_e": ["Se +0.03"], "one_electron_levels_in_the_gap_eV": {"HSE06": ["0.17: filled, 87% on Se, 13% on Hf"], "r²SCAN+rVV10 with spin–orbit coupling": []}, "charge_correction_eV": 1.79, "nearest_atoms": ["Se 0.00 0.00 -0.36", "Se 1.85 0.62 -1.70", "Se -2.10 0.72 -1.38", "Se -2.03 -1.75 1.52", "Se 1.72 -1.77 1.43", "Hf 1.46 2.44 0.30", "Se -0.22 -3.01 -1.72", "Se -0.29 2.10 2.27", "Hf -2.03 2.68 0.53", "Hf 3.55 -0.73 0.04", "Hf -2.01 -3.82 -0.08", "Hf -3.88 -0.68 0.20", "Hf 1.62 -3.85 -0.16", "Se -0.29 3.70 -1.26"], "next_states_found": [{"higher_by_eV": {"HSE06": 0.1}, "net_spin_μB": 0, "structure": "One Se lies 1.63 Å along the normal from a site of Hf, with 3 Se at 2.54 Å. From it, that site's other neighbours are 3 Se at 3.82 Å."}]}], "lowest_neutral_shapes_of_the_search": [{"method": "r²SCAN+rVV10, roughly, in the small cell", "above_the_lowest_eV": 0.0, "net_spin_μB": 0, "structure": "One Se lies on a site of Hf, with 6 Se at 2.63 (×5) and 2.65 Å."}, {"method": "r²SCAN+rVV10, roughly, in the small cell", "above_the_lowest_eV": 1.85, "net_spin_μB": 0, "structure": "One Se lies 0.65 Å along the normal and 1.19 Å sideways from a site of Hf, with 3 Se at 2.46 (×2) and 2.75 Å and 2 Hf at 2.81 and 2.85 Å. From it, that site's other neighbours are 3 Se at 3.18, 3.20 and 3.88 Å. Of the host's atoms, these have drawn together: Se–Se from 3.79 to 2.45 Å. The sheet bends by 0.3 Å across the cell."}], "run_times": ["r²SCAN+rVV10 single point in our DFT code (36 atoms): 17 s on 4 vCPUs (AMD EPYC).", "r²SCAN+rVV10 rough relaxations of the search, up to eight in turn, in our DFT code, 16 runs (36 atoms): 36 to 999 s each on 4 vCPUs (AMD EPYC, Intel Xeon).", "relaxations with a learned potential, and not DFT (36 atoms): 3 s on one shared H100.", "relaxations with the learned potential PET-MAD, and not DFT (36 atoms): 61 s on 16 vCPUs (AMD EPYC).", "r²SCAN+rVV10 single point in our DFT code, 5 runs (108 atoms): 53 to 164 s each on 16 vCPUs (AMD EPYC, Intel Xeon).", "r²SCAN+rVV10 relaxation in our DFT code, 17 runs (108 atoms): 85 to 570 s each on 16 vCPUs (AMD EPYC, Intel Xeon).", "HSE06 single point in our DFT code (108 atoms): 14 s on one H200.", "HSE06 relaxation in our DFT code, 5 runs (108 atoms): 15 to 30 s each on one H200.", "HSE06 relaxation in our DFT code, 4 runs (108 atoms): 430 to 1,491 s each on 16 vCPUs (AMD EPYC, Intel Xeon).", "HSE06 search for a lower electronic state in our DFT code, 2 runs (108 atoms): 40 to 50 s each on one H200.", "r²SCAN+rVV10 search for a lower electronic state in our DFT code, 4 runs (108 atoms): 371 to 711 s each on 16 vCPUs (AMD EPYC, AMD EPYC 9755).", "screened hybrid single point in our DFT code (108 atoms): 35 s on one H200.", "screened hybrid single point with a search for a lower electronic state in our DFT code (108 atoms): 52 s on one H200.", "rev-vdW-DF2 single point in our DFT code (108 atoms): 38 s on 16 vCPUs (AMD EPYC).", "rev-vdW-DF2 relaxation with a search for a lower electronic state in our DFT code, 3 runs (108 atoms): 102 to 633 s each on 16 vCPUs (AMD EPYC).", "r²SCAN+rVV10 spin–orbit single point in our DFT code (108 atoms): 21 s on one H100.", "r²SCAN+rVV10 spin–orbit single point with a search for a lower electronic state in our DFT code (108 atoms): 28 s on one H100.", "screened hybrid single point with a search for a lower electronic state in our DFT code (108 atoms): 127 s on one H100.", "r²SCAN+rVV10 spin–orbit single point with a search for a lower electronic state in our DFT code (108 atoms): 42 s on one H200.", "HSE06 search for a lower electronic state in our DFT code, in which at least one calculation stopped for want of memory, 2 runs (108 atoms): 1,772 to 2,043 s each on 16 vCPUs (AMD EPYC).", "HSE06 search for a lower electronic state in our DFT code, 2 runs (108 atoms): 1,659 to 1,839 s each on 60 vCPUs (AMD EPYC, Intel Xeon).", "screened hybrid single point with a search for a lower electronic state in our DFT code (108 atoms): 2,186 s on 32 vCPUs (AMD EPYC).", "r²SCAN+rVV10 spin–orbit single point with a search for a lower electronic state in our DFT code (108 atoms): 626 s on 32 vCPUs (AMD EPYC)."]}